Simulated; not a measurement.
{"formula": "CaCr3(BO3)4", "space_group": "R32", "property": "plasma frequency and Fermi velocity", "method": {"name": "r²SCAN+U (U = 1 eV on Cr)", "program": "The DFT code and BoltzTraP2 26.3.1", "known_error": "In our tests on 28 metals, its plasma frequencies missed the measured ones by 13% in the median and were mostly too high, most of all in the magnets Fe and FeSn, at 1.7 and 2.6 times the measured."}, "notes": ["BoltzTraP2 interpolated the bands from 344 irreducible k-points. The sums over the Fermi surface are at 300 K, without spin–orbit coupling. The plasma frequency is Drude's, unscreened. All electrons are taken to have one mean free path λ, which isn't calculated. Correlations that make electrons heavier are left out.", "These figures depend on the U, and this method can leave a real Mott insulator metallic.", "These are the figures of the magnetic order that is given, and can change much with that order.", "The remaining notes are on the crystal's structure and ground state.", "r²SCAN+U can choose the wrong magnetic order, or give one to a crystal that really has none."], "caution": "The crystal's structure or ground state is in some doubt; see the notes after the results.", "structure": {"cell": {"a": 9.474, "c": 7.409}, "sites": [["Ca", "3a", 0, 0, 0], ["Cr", "9d", 0.5533, 0, 0], ["B", "3b", 0, 0, 0.5], ["B", "9e", 0.4433, 0, 0.5], ["O", "9e", 0.5897, 0, 0.5], ["O", "9e", 0.8543, 0, 0.5], ["O", "18f", 0.0289, 0.216, 0.1907]], "relaxed_in": "r²SCAN+U (U = 1 eV on Cr)", "starting_structure": "a calculated one from the Alexandria database"}, "values": {"plasma_frequency_eV": 0.75, "rms_fermi_velocity_1e5_m_per_s": 0.96, "resistivity_times_mean_free_path_1e-16_ohm_m2": 86.4, "lowest_plasma_frequency_eV": 0.71, "highest_plasma_frequency_eV": 0.84, "resistivity_times_mean_free_path_along_best_axis_1e-16_ohm_m2": 69.7, "resistivity_times_mean_free_path_along_worst_axis_1e-16_ohm_m2": 98.2, "spin_polarisation_of_current_percent": 100}, "ground_state": {"method": "r²SCAN+U", "program": "dft", "energy_above_hull_meV_per_atom": 40, "magnetic_order": "ferromagnetic"}, "notes_on_the_results": {"notes": ["The plasma frequency is 0.71 eV in the ab plane and 0.84 along c, with a root mean square of 0.75.", "The resistivity times λ is 98.2 × 10⁻¹⁶ Ω m² in the ab plane and 69.7 along c, with a harmonic mean of 86.4.", "The mean plasma frequency is 0.75 eV for the majority spin and 0.00 eV for the minority spin, which add in squares. In these sums the two spins have 0.22 and 0.00 states per eV and atom. With one relaxation time, the current's spin polarisation is 100%, in favour of the majority spin.", "The remaining notes are on the crystal's structure and ground state.", "The ground state's Fermi level lies about 0.3 eV below a gap of about 2.7 eV, with 1 hole between them for every 20 atoms. A functional without exact exchange, or a high symmetry, can spread out a carrier that the real crystal traps.", "The crystal comes out as a metal with its U, which suits insulators: a U favours moments, and an order of charges or orbitals that would open a gap can be missed."]}, "run_times": {"this_property": ["r²SCAN+U single point with band energies, 5 runs (20 atoms, 8×8×8 k-mesh, spin-polarised): from 37 s (bands at 55 k-points) to 84 s (bands at 320 k-points) on 16 vCPUs (AMD EPYC), summing to 5.0 min.", "BoltzTraP2, band interpolation and Boltzmann transport, 3 runs (20 atoms, 7 bands): from 4 s (344 irreducible k-points) to 5 s (146 irreducible k-points) on 4 vCPUs (AMD EPYC), summing to 14 s.", "Together these used 81 vCPU-minutes."]}}